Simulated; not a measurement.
{"formula": "TiNb2O7", "space_group": "Cm", "property": "piezoelectric response", "method": {"name": "r²SCAN, from the Berry phases and stresses of strained cells, the Born charges and the vibrations at Γ, at 0 K", "program": "dft", "known_error": "In our tests of r²SCAN on three crystals like wurtzite, d₃₃ was 2 to 20% from the measured one, and a soft crystal's coefficients, or those whose electrons' and atoms' parts largely cancel, can be much further off."}, "notes": ["The remaining notes are on the crystal's structure and ground state.", "The gap in r²SCAN is typically 20 to 30% too narrow, by our tests."], "values": {"largest_longitudinal_e_C_per_m2": null, "largest_longitudinal_d_pC_per_N": null, "largest_shear_d_pC_per_N": null, "size_of_hydrostatic_d_pC_per_N": null, "largest_longitudinal_g_mV_m_per_N": null, "largest_thickness_coupling_k2_percent": null, "largest_shear_thickness_coupling_k2_percent": null, "largest_clamped_film_e31f_C_per_m2": null, "largest_harvesting_figure_GPa": null, "e_C_per_m2": null, "d_pC_per_N": null}, "structure": {"cell": {"a": 20.539, "b": 3.77, "c": 12.015, "beta": 120.13}, "sites": [["Ti", "2a", 0, 0, 0], ["Ti", "2a", 0.0789, 0, 0.6451], ["Ti", "2a", 0.2908, 0, 0.3643], ["Nb", "2a", 0.11, 0, 0.3649], ["Nb", "2a", 0.1818, 0, 0.0055], ["Nb", "2a", 0.7069, 0, 0.6413], ["Nb", "2a", 0.8213, 0, 0.0083], ["Nb", "2a", 0.892, 0, 0.6343], ["Nb", "2a", 0.9248, 0, 0.3746], ["O", "2a", 0.0259, 0, 0.4222], ["O", "2a", 0.048, 0, 0.1972], ["O", "2a", 0.0995, 0, 0.0188], ["O", "2a", 0.1261, 0, 0.815], ["O", "2a", 0.1736, 0, 0.6023], ["O", "2a", 0.2067, 0, 0.3805], ["O", "2a", 0.2504, 0, 0.1974], ["O", "2a", 0.2936, 0, 1.003], ["O", "2a", 0.3708, 0, 0.5817], ["O", "2a", 0.4037, 0, 0.3845], ["O", "2a", 0.4991, 0, -0.0004], ["O", "2a", 0.598, 0, 0.6291], ["O", "2a", 0.6261, 0, 0.4234], ["O", "2a", 0.7103, 0, 0.0074], ["O", "2a", 0.7526, 0, 0.8136], ["O", "2a", 0.7898, 0, 0.6196], ["O", "2a", 0.8264, 0, 0.4044], ["O", "2a", 0.8776, 0, 0.1976], ["O", "2a", 0.9014, 0, 0.9899], ["O", "2a", 0.9494, 0, 0.8037], ["O", "2a", 0.9754, 0, 0.5872]], "relaxed_in": "r²SCAN", "starting_structure": "a calculated one from the Materials Project"}, "ground_state": {"method": "r²SCAN", "program": "dft", "energy_above_hull_meV_per_atom": 24, "magnetic_order": "none"}, "notes_on_the_results": {"notes": ["No reliable coefficients were found. A vibration at Γ is imaginary, at 396i cm⁻¹, so in r²SCAN the crystal would distort, unless zero-point motion or heat holds it. The response to a strain is given only at a minimum. That vibration's kinetic energy is 53% Ti and 47% O. Moving the atoms along the vibration at 396i cm⁻¹ would lower the space group to P1.", "The remaining notes are on the crystal's structure and ground state.", "Another structure of this formula, one from the Materials Project in space group P1, lies 19 meV per atom below the crystal."]}, "run_times": {"this_property": ["r²SCAN DFPT Γ-point phonons, permittivity and Born charges with their ground state (30 atoms, 48 k-points, further k-points of its own for the field's response): 3.2 min on 16 vCPUs (AMD EPYC)."]}}